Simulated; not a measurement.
{"formula": "LiV2O5", "space_group": "Pmn2_1", "property": "effective masses", "method": {"name": "r²SCAN+U without spin–orbit coupling or phonons, as the bare bands' conductivity masses, averaged over each edge's carriers at 300 K", "program": "The DFT code and BoltzTraP2 26.3.1"}, "notes": ["A carrier's mass is the harmonic mean over directions.", "The distance to the next band is the least at one k-point, among the states within 0.1 eV of the edge.", "The moments are held in their order, which a real crystal may have lost at 300 K. Another order, even of nearly the same energy, can halve or double a heavy mass.", "Values are capped at 50 mₑ. A heavier mass is only rough, and the interpolation's noise can make it far too light.", "These masses can depend strongly on the U, and with the same U two codes differed by a quarter in one of our tests. Real carriers in such a crystal may hop as small polarons, which are left out.", "The remaining notes are on the crystal's structure and ground state.", "r²SCAN+U can choose the wrong magnetic order, or give one to a crystal that really has none.", "A U can give moments to a compound with one d electron that really has none, as it does the metal SrVO₃, and VO₂, whose ions really pair."], "caution": "Some of these results are doubtful; see the notes after them.", "values": {"electron_mass_mₑ": 19, "electron_masses_by_direction_mₑ": {"along a": 9.5, "along c": 20, "along b": "over 50"}, "electron_density_of_states_mass_mₑ": 18, "effective_density_of_conduction_states_at_300_K_per_cm3": 1.9e+21, "distance_to_the_next_conduction_band_of_its_spin_eV": 0.0, "hole_mass_mₑ": 7.5, "hole_masses_by_direction_mₑ": {"along a": 3.4, "along c": 9.4, "along b": "over 50"}, "hole_density_of_states_mass_mₑ": 11, "effective_density_of_valence_states_at_300_K_per_cm3": 8.9e+20, "distance_to_the_next_valence_band_of_its_spin_eV": 0.0}, "structure": {"cell": {"a": 3.522, "b": 4.712, "c": 11.373}, "sites": [["Li", "2a", 0, 0.1918, 0], ["V", "2a", 0, 0.3599, 0.4009], ["V", "2a", 0, 0.416, 0.7009], ["O", "2a", 0, 0.0205, 0.4277], ["O", "2a", 0, 0.0791, 0.6944], ["O", "2a", 0, 0.4593, 0.2311], ["O", "2a", 0, 0.4949, 0.8761], ["O", "2a", 0, 0.5257, 0.5536]], "relaxed_in": "r²SCAN+U (U = 1 eV on V)", "starting_structure": "a calculated one from the Materials Project"}, "ground_state": {"method": "r²SCAN+U", "program": "dft", "energy_above_hull_meV_per_atom": 52, "magnetic_order": "antiferromagnetic"}, "notes_on_the_results": {"notes": ["Electrons: 9.53 mₑ along a, 19.9 along c and 320 along b, with a harmonic mean of 19.0. Their density-of-states mass, with all bands and valleys, is 17.9 mₑ. At the edge's own wavevector, the next band of its spin lies 0.08 eV higher. Among the states within 0.1 eV of the edge, that vertical distance falls to zero.", "Holes: 3.41 mₑ along a, 9.38 along c and 2600 along b, with a harmonic mean of 7.50. Their density-of-states mass, with all bands and valleys, is 10.8 mₑ. At the edge's own wavevector, the next band of its spin lies 0.11 eV lower. Among the states within 0.1 eV of the edge, that vertical distance falls to zero.", "The gap of these bands, 1.34 eV, is well under HSE06's, 2.59, but HSE06 can overstate the gaps of such compounds, so either may be the nearer.", "The magnetic cell is twice as large as the crystal's primitive cell. That folds the bands, so the next band can be the same one, brought from another wavevector.", "A check of the slopes at some points suggests that the interpolation makes the holes about 10% too heavy.", "The remaining notes are on the crystal's structure and ground state.", "The crystal lies 52 meV per atom above another structure of this formula, one from the Materials Project in space group Pnma."], "on_the_method": {"known_error": "We have no test on magnets or on bands as narrow as its electrons' and holes', whose masses depend strongly on the functional and the U, and whose real carriers often hop as small polarons."}}, "run_times": {"this_property": ["r²SCAN+U single point with band energies, 5 runs (32 atoms, 96 k-points, spin-polarised): from 50 s (bands at 52 k-points) to 4.0 min (bands at 320 k-points) on 16 vCPUs (AMD EPYC), summing to 9.7 min.", "BoltzTraP2, band interpolation and Boltzmann transport (32 atoms, 12 bands, 225 irreducible k-points): 6 s on 4 vCPUs (AMD EPYC).", "Together these used 2.6 vCPU-hours."]}}